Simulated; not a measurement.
{"formula": "InSe3", "space_group": "P1", "property": "Raman spectrum", "method": {"name": "harmonic modes at Γ, from force constants by displacements in r²SCAN+rVV10, and Born charges and Raman tensors by perturbation theory in r²SCAN, with Placzek's formula for a powder's areas at 532 nm and 300 K, off resonance", "program": "The DFT code, with our own scripts for the modes, their symmetries and their areas", "known_error": "In our tests on 40 insulators, half of 110 measured Raman lines were met within 1.4%, and nine in ten within 7%; the line of largest area was the one that is measured strongest in 8 of 10 crystals (whose spectra we took from memory), and no efficiency was set against a measured one."}, "notes": ["Strongest means of largest area. Widths aren't calculated, and a narrow line may stand taller.", "Only a few kinds of bond are examined in naming a mode's motion, so it may also stretch others.", "Polar modes are given at their transverse frequencies, with only the Raman area that is scattered within about 15 cm⁻¹ of those. Their longitudinal and oblique waves scatter at other frequencies, and are left out of the lines, the total and the shares.", "Stability away from Γ wasn't calculated."], "caution": "Some of these results are doubtful; see the notes after them.", "values": {"lines_allowed_by_symmetry": 21, "strongest_line_cm-1": 207, "strongest_line_percent_of_area": 17, "strongest_line_efficiency_1e-9_per_cm_per_sr": 15000, "total_efficiency_1e-9_per_cm_per_sr": 91000, "lines": [{"frequency_cm-1": 44, "symmetry": "A", "area_percent_of_strongest": null, "kinetic_energy_and_motion": "Se 53%, In 47%"}, {"frequency_cm-1": 49, "symmetry": "A", "area_percent_of_strongest": null, "kinetic_energy_and_motion": "Se 65%, In 35%"}, {"frequency_cm-1": 51, "symmetry": "A", "area_percent_of_strongest": 12, "kinetic_energy_and_motion": "In 52%, Se 48%"}, {"frequency_cm-1": 58, "symmetry": "A", "area_percent_of_strongest": 26, "kinetic_energy_and_motion": "Se 74%, In 26%"}, {"frequency_cm-1": 65, "symmetry": "A", "area_percent_of_strongest": 19, "kinetic_energy_and_motion": "Se 88%"}, {"frequency_cm-1": 77, "symmetry": "A", "area_percent_of_strongest": 6, "kinetic_energy_and_motion": "Se 84%, In 16%"}, {"frequency_cm-1": 94, "symmetry": "A", "area_percent_of_strongest": 3, "kinetic_energy_and_motion": "In 58%, Se 42%"}, {"frequency_cm-1": 106, "symmetry": "A", "area_percent_of_strongest": 19, "kinetic_energy_and_motion": "Se 93%"}, {"frequency_cm-1": 107, "symmetry": "A", "area_percent_of_strongest": 10, "kinetic_energy_and_motion": "Se 96%"}, {"frequency_cm-1": 126, "symmetry": "A", "area_percent_of_strongest": 26, "kinetic_energy_and_motion": "Se 96%"}, {"frequency_cm-1": 153, "symmetry": "A", "area_percent_of_strongest": 8, "kinetic_energy_and_motion": "Se 72%, In 28%"}, {"frequency_cm-1": 157, "symmetry": "A", "area_percent_of_strongest": 11, "kinetic_energy_and_motion": "Se 88%"}, {"frequency_cm-1": 163, "symmetry": "A", "area_percent_of_strongest": 45, "kinetic_energy_and_motion": "Se 90%"}, {"frequency_cm-1": 175, "symmetry": "A", "area_percent_of_strongest": 36, "kinetic_energy_and_motion": "Se 82%, In 18%"}, {"frequency_cm-1": 194, "symmetry": "A", "area_percent_of_strongest": 49, "kinetic_energy_and_motion": "Se 66%, In 34%"}, {"frequency_cm-1": 207, "symmetry": "A", "area_percent_of_strongest": 100, "kinetic_energy_and_motion": "Se 82%, In 18%"}, {"frequency_cm-1": 218, "symmetry": "A", "area_percent_of_strongest": 24, "kinetic_energy_and_motion": "Se 62%, In 38%"}, {"frequency_cm-1": 219, "symmetry": "A", "area_percent_of_strongest": 32, "kinetic_energy_and_motion": "Se 54%, In 46%"}, {"frequency_cm-1": 223, "symmetry": "A", "area_percent_of_strongest": 46, "kinetic_energy_and_motion": "Se 82%, In 18%; stretches Se–Se"}, {"frequency_cm-1": 229, "symmetry": "A", "area_percent_of_strongest": 29, "kinetic_energy_and_motion": "Se 84%, In 16%; stretches Se–Se"}, {"frequency_cm-1": 237, "symmetry": "A", "area_percent_of_strongest": 97, "kinetic_energy_and_motion": "Se 96%; stretches Se–Se"}], "optical_modes_by_where_symmetry_allows_them": {"Raman and infrared": "21A"}, "mean_electronic_permittivity": 8.53}, "structure": {"cell": {"a": 4.102, "b": 7.622, "c": 8.078, "alpha": 67.22, "beta": 84, "gamma": 81}, "sites": [["In", "1a", 0, 0, 0], ["In", "1a", 0.4339, 0.4613, 0.7293], ["Se", "1a", 0.2597, 0.8247, 0.5396], ["Se", "1a", 0.4144, 0.5359, 0.2465], ["Se", "1a", 0.4706, 0.2672, 0.5252], ["Se", "1a", 0.5559, 0.9015, 0.8641], ["Se", "1a", 0.9059, 0.3609, 0.9621], ["Se", "1a", 0.9793, 0.7258, 0.347]], "relaxed_in": "r²SCAN+rVV10", "starting_structure": "a calculated one from the Alexandria database"}, "ground_state": {"method": "r²SCAN+rVV10", "program": "dft", "energy_above_hull_meV_per_atom": 85, "magnetic_order": "none"}, "notes_on_the_results": {"notes": ["Its lines under 50 cm⁻¹ aren't counted among the strongest, in the shares or in the efficiencies. They lie close to the laser's own line, and their areas go nearly as the inverse square of an unsure frequency. As calculated, and in percent of the strongest line above 50 cm⁻¹, those areas are 19 at 44 and 20 at 49 cm⁻¹.", "The line at 237 cm⁻¹ is 97% as strong as the strongest, so a small error could make them change places.", "In the vibration at 207 cm⁻¹, with the largest move of an atom taken as 0.1 Å, the first-order changes of length include −0.10 to +0.10 Å for Se–Se (2.39 to 2.42 Å long) and −0.07 to +0.15 Å for In–Se (2.56 to 2.77 Å long, and changing most at 2.59).", "For the three strongest lines above 50 cm⁻¹, the sites with at least 15% of the kinetic energy are: Se3 (29%), Se6 (21%), Se2 (16%) and In2 (15%) in the A line at 207 cm⁻¹; Se2 (46%), Se3 (26%) and Se6 (20%) in the A line at 237 cm⁻¹; Se1 (20%), In2 (19%) and Se6 (17%) in the A line at 194 cm⁻¹. An element's sites are numbered in the structure's order.", "With a least direct gap of only 0.93 eV in r²SCAN+rVV10, the Raman strengths are rough, and in our test a gap of 1.2 eV gave ZnO the wrong strongest line. They grow fast as a gap narrows, so any error in the gap shows in them, and a laser of 2.33 eV that is near the real gap, or above it, gives other strengths, by resonance.", "The remaining notes are on the crystal's structure and ground state.", "Another structure of this formula, one from Alexandria in space group P1 too but with its atoms arranged differently, lies 22 meV per atom below the crystal.", "At its size, the gap in r²SCAN+rVV10 is typically 20 to 40% too narrow, by our tests, and can be under half the real one."]}, "run_times": {"this_property": ["r²SCAN+rVV10 finite-difference Γ-point phonons with their ground state (8 atoms, 96 k-points): 3.4 min on 16 vCPUs (AMD EPYC).", "r²SCAN DFPT permittivity and Born charges with their ground state (8 atoms, 96 k-points, further k-points of its own for the field's response): 89 s on 16 vCPUs (AMD EPYC).", "r²SCAN DFPT Raman tensors and χ⁽²⁾ with their ground state (8 atoms, 54 k-points, 432-point k-mesh for the density and further k-points of its own for the field's response): 20 min on 16 vCPUs (AMD EPYC).", "Together these used 6.7 vCPU-hours."]}}